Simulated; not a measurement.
{"material": "Im-3m Fe(110) on R-3m PtCoO₂(01-12)", "family": "joints between two conductors", "design": {"substrate": "PtCoO2", "film": "Fe", "fit": 1}, "method": "One abrupt interface between two stoichiometric slabs in vacuum, at 0 K, with the film strained to the substrate. Indices are on the axes of each space group's standard setting. Each crystal was relaxed beforehand in r²SCAN+rVV10 in VASP. The learned potential PET-MAD ranked its faces and endings, and with D3 chose the arrangement, and but for magnetic metals and some other magnets set the film's thinning and inner displacements and each slab's far face, which DFT holds as they are. r²SCAN+rVV10 in our DFT code (PAW, 480 eV, dipole correction) relaxed up to 6 Å on each side of the interface, and the same atoms of each slab alone, for up to three pairs of endings. The values are those of the pair with the highest work of separation less the cost of its two cuts, which is the potential's less what the bare slabs gain in DFT.", "check_against_measurements": {"summary": "The works were compared with published values for 30 pairs. The 6 pairs of solid elements, whose values rest on estimated surface energies, were 0.27 J/m² off (root mean square), but the 24 of a metal on a carbide, nitride or boride, mostly measured as liquid drops and then raised by 28% (the median by which the solid metals' calculated surface energies exceed their liquids' measured surface tensions), were 1.3 J/m² too high on average, and their differences hardly beat predicting none (1.15 against 1.26 J/m²). The work functions of 41 faces, nearly all of elements, were 0.31 eV off, and 0.11 eV too low on average. Works between other compounds, and the distance, are unchecked. About a fifth of the library was added after this comparison: most of its magnets, ordered alloys and semimetals, every crystal of over 24 atoms, and those with Pr, Nd or a noble gas.", "properties": {"work of separation": {"bar": "missed, with an error in a change of 1.18 J/m², against a bar of 0.45 and 1.44 for predicting no change", "least_change_taken_as_resolved": "1.45 J/m²"}, "contact potential": {"bar": "missed, with an error in a change of 0.41 eV, against a bar of 0.30 and 0.82 for predicting no change", "least_change_taken_as_resolved": "0.45 eV"}}}, "warnings": ["Nothing tests how far the two crystals would react in time, or whether this interface could be grown. Other faces, endings or oxygen contents can give very different values."], "substrate": {"formula": "PtCoO2", "space_group": "R-3m", "lattice_lengths_A": [2.815, 2.815, 17.819], "face": "(01-12)", "cells_in_the_ending": 1, "outer_planes_before_relaxing": "O, PtCo at 0.5 Å, O at 1.1 Å, O at 2.4 Å", "on_the_relaxed_bare_face": "each element's outermost atom lies at a depth of 0.0 Å for O, 0.5 Å for Co and 0.6 Å for Pt", "bare_work_function_eV": 5.08}, "film": {"formula": "Fe", "space_group": "Im-3m", "lattice_lengths_A": [2.855, 2.855, 2.855], "face": "(110)", "cells_in_the_ending": 1, "outer_planes_before_relaxing": "Fe, Fe at 2.0 Å", "note": "The lattice lengths are the unstrained crystal's, and the bare levels the strained film's.", "bare_work_function_eV": 5.0}, "fit": "6 cells of Fe(110) on 2 of PtCoO₂(01-12), with [001] along [2-1-10], in 34.7 Å² and 76 atoms; the film is strained by +1.7% and −1.4% in the plane and −0.2% along its normal", "values": {"work_of_separation_J_per_m2": 3.56, "shortest_distance_across_A": 2.03, "contact_potential_eV": -0.08}, "standard_errors": {}, "definitions": {"work_of_separation_J_per_m2": "The energy to part the interface into two relaxed slabs, with the film still strained.", "shortest_distance_across_A": "The shortest distance between an atom of the substrate and one of the film.", "contact_potential_eV": "The film's work function less the substrate's, on the bare faces that join."}, "search": ["the learned potential PET-MAD, with D3's dispersion, relaxed 32 placings, and has a work of separation of 4.37 J/m² for this one", "PtCoO₂ ends, before relaxing and in one cell of its face, in O, PtCo at 0.5 Å, O at 1.1 Å, O at 2.4 Å", "the potential has no spin, and was given Cr in place of Fe", "in the search, ferromagnetic Fe kept its bulk's structure throughout"], "other_endings": [], "bonding": "shortest distance across 2.03 Å (Fe–O, the film's atom first); contacts within 1.17 times their covalent radii and 0.7 Å of both atoms' shortest: Fe–O 11.5 per nm² at 2.03–2.20 Å, Fe–Co 11.5 per nm² at 2.46–2.84 Å, Fe–Pt 11.5 per nm² at 2.59–2.66 Å", "structure": {"cell_A": [[2.815, 0.0, 0.0], [0.0, 12.316, 0.0], [0.0, 0.0, 35.84]], "symbols": "O Co Pt O O Co Pt O O Co Pt O O Co Pt O O Co Pt O O Co Pt O O Co Pt O O Co Pt O O Co Pt O O Co Pt O Fe Fe Fe Fe Fe Fe Fe Fe Fe Fe Fe Fe Fe Fe Fe Fe Fe Fe Fe Fe Fe Fe Fe Fe Fe Fe Fe Fe Fe Fe Fe Fe Fe Fe Fe Fe", "substrate_atoms": 40, "positions_from_the_learned_potential_A": [[1.41, 2.41, 6.81], [0.0, 3.49, 7.32], [1.41, 0.53, 7.37], [1.41, 4.72, 7.78], [0.0, 3.09, 9.13], [1.41, 4.24, 9.63], [2.81, 1.15, 9.67], [0.0, 5.38, 10.17], [1.41, 3.73, 11.46], [0.0, 4.87, 11.98], [1.41, 1.79, 11.98], [1.41, 6.02, 12.51], [0.01, 4.37, 13.8], [1.42, 5.52, 14.33], [2.81, 2.43, 14.31], [2.8, 0.51, 14.85], [1.45, 4.98, 16.16], [2.75, 12.23, 16.76], [1.36, 3.06, 16.66], [1.39, 1.09, 17.32], [1.41, 8.57, 6.81], [0.0, 9.65, 7.32], [1.41, 6.69, 7.37], [1.41, 10.88, 7.78], [0.0, 9.25, 9.13], [1.41, 10.4, 9.63], [2.81, 7.31, 9.67], [0.0, 11.53, 10.17], [1.41, 9.89, 11.46], [0.0, 11.03, 11.98], [1.41, 7.95, 11.98], [1.41, 12.18, 12.51], [2.8, 10.53, 13.8], [1.39, 11.68, 14.33], [0.01, 8.59, 14.31], [0.02, 6.67, 14.85], [1.36, 11.14, 16.16], [0.06, 6.07, 16.76], [1.45, 9.22, 16.66], [1.42, 7.25, 17.32], [2.11, 0.18, 29.03], [0.7, 0.18, 27.01], [2.11, 0.18, 25.0], [0.7, 0.18, 22.98], [2.11, 0.18, 20.96], [0.7, 0.18, 18.95], [2.11, 4.29, 29.03], [0.7, 4.29, 27.01], [2.11, 4.29, 25.0], [0.7, 4.29, 22.98], [2.11, 4.29, 20.96], [0.7, 4.29, 18.95], [0.7, 2.23, 29.03], [2.11, 2.23, 27.01], [0.7, 2.23, 25.0], [2.11, 2.23, 22.98], [0.7, 2.23, 20.96], [2.11, 2.23, 18.95], [2.11, 8.39, 29.03], [0.7, 8.39, 27.01], [2.11, 8.39, 25.0], [0.7, 8.39, 22.98], [2.11, 8.39, 20.96], [0.7, 8.39, 18.95], [0.7, 6.34, 29.03], [2.11, 6.34, 27.01], [0.7, 6.34, 25.0], [2.11, 6.34, 22.98], [0.7, 6.34, 20.96], [2.11, 6.34, 18.95], [0.7, 10.44, 29.03], [2.11, 10.44, 27.01], [0.7, 10.44, 25.0], [2.11, 10.44, 22.98], [0.7, 10.44, 20.96], [2.11, 10.44, 18.95]], "relaxed_positions_A": [[1.41, 2.41, 6.81], [0.0, 3.49, 7.32], [1.41, 0.53, 7.37], [1.41, 4.72, 7.78], [0.0, 3.09, 9.13], [1.41, 4.24, 9.63], [2.81, 1.15, 9.67], [0.0, 5.38, 10.17], [1.41, 3.73, 11.46], [0.0, 4.87, 11.98], [1.41, 1.79, 11.98], [1.41, 6.02, 12.5], [0.02, 4.36, 13.79], [1.44, 5.52, 14.33], [2.81, 2.42, 14.29], [2.78, 0.5, 14.84], [1.48, 4.99, 16.14], [2.72, 12.26, 16.74], [1.39, 3.05, 16.64], [1.32, 1.11, 17.28], [1.41, 8.57, 6.81], [0.0, 9.65, 7.32], [1.41, 6.69, 7.37], [1.41, 10.88, 7.78], [0.0, 9.25, 9.13], [1.41, 10.4, 9.63], [2.81, 7.31, 9.67], [0.0, 11.53, 10.17], [1.41, 9.89, 11.46], [0.0, 11.03, 11.98], [1.41, 7.95, 11.98], [1.4, 12.18, 12.5], [2.79, 10.52, 13.79], [1.38, 11.67, 14.33], [0.01, 8.58, 14.29], [0.03, 6.66, 14.84], [1.34, 11.15, 16.14], [0.09, 6.1, 16.74], [1.43, 9.21, 16.64], [1.49, 7.27, 17.28], [2.11, 0.18, 29.07], [0.7, 0.18, 27.05], [2.11, 0.18, 25.03], [0.72, 0.17, 23.01], [2.17, 0.17, 21.0], [0.85, 0.14, 19.01], [2.11, 4.28, 29.07], [0.7, 4.28, 27.05], [2.11, 4.28, 25.03], [0.69, 4.28, 23.0], [2.07, 4.28, 20.95], [0.6, 4.27, 18.86], [0.7, 2.23, 29.07], [2.11, 2.23, 27.05], [0.7, 2.23, 25.03], [2.11, 2.23, 23.01], [0.71, 2.23, 20.99], [2.12, 2.24, 18.98], [2.11, 8.39, 29.07], [0.7, 8.39, 27.05], [2.11, 8.39, 25.03], [0.7, 8.39, 23.0], [2.1, 8.39, 20.99], [0.68, 8.4, 18.98], [0.7, 6.33, 29.07], [2.11, 6.33, 27.05], [0.7, 6.33, 25.03], [2.09, 6.33, 23.01], [0.64, 6.33, 21.0], [1.96, 6.3, 19.01], [0.7, 10.44, 29.07], [2.11, 10.44, 27.05], [0.7, 10.44, 25.03], [2.12, 10.44, 23.0], [0.74, 10.43, 20.95], [2.21, 10.43, 18.86]], "largest_force_eV_per_A": 0.023}, "run_times": ["structure search with the learned potential PET-MAD and D3 (76 atoms): 72 s on 16 vCPUs (AMD EPYC).", "r²SCAN+rVV10 relaxation of a slab in our DFT code, 3 runs (36 to 76 atoms): 39 to 2,362 s each on 16 vCPUs (AMD EPYC).", "r²SCAN+rVV10 single point of a slab in our DFT code (76 atoms): 13,837 s on 16 vCPUs (Intel Xeon).", "r²SCAN+rVV10 single point of a slab in our DFT code, 2 runs (36 to 40 atoms): 43 to 176 s each on 16 vCPUs (AMD EPYC, Intel Xeon)."]}